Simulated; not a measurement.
{"formula": "LiThF5", "space_group": "I4_1/a", "property": "electric field gradients and quadrupole couplings", "method": {"name": "r²SCAN", "program": "dft", "known_error": "In our tests on 74 crystals, 83 quadrupole couplings of various elements lay typically 10% from the measured ones, and within 25% four times in five, though small ones can be far off."}, "notes": ["The gradients are for atoms at rest. Vzz is the tensor's principal value of largest size. A coupling is the size of eQVzz/h, for the isotope's tabulated quadrupole moment Q (Stone, IAEA, INDC(NDS)-0833, 2021). A site's number counts its element's sites in the structure's order.", "Spin–orbit coupling is left out, which can move the gradients at and beside Th. In our tests it moved some heavy elements' by next to nothing, and Bi's in Bi₂Se₃ by over half.", "We haven't compared a gradient at Th with measurement, so the known error doesn't cover it.", "The remaining notes are on the crystal's structure and ground state.", "The gap of a halide in r²SCAN is typically 25 to 35% too narrow, by our tests.", "With spin–orbit coupling a gap in r²SCAN is usually too narrow, so it needn't be nearer the real one than the gap without."], "caution": "Some of these results are doubtful; see the notes after them.", "structure": {"origin_choice": 2, "cell": {"a": 15.12, "c": 6.59}, "sites": [["Li", "16f", 0.0593, 0.1704, 0.274], ["Th", "16f", 0.0605, 0.0564, 0.75], ["F", "16f", 0.0377, 0.0533, 0.3755], ["F", "16f", 0.0498, 0.1731, 0.9822], ["F", "16f", 0.0657, 0.3564, 0.6747], ["F", "16f", 0.0691, 0.4535, 0.9925], ["F", "16f", 0.1572, 0.4524, 0.3846]], "relaxed_in": "r²SCAN", "starting_structure": "a calculated one from the Materials Project"}, "values": {"sites": {"Li": {"Vzz_1e21_V_per_m2": -0.088, "asymmetry": 0.42, "Vzz_axis": "at 17° to its shortest bond (to F)", "isotope": "7Li", "quadrupole_coupling_size_MHz": 0.086, "highest_NQR_line_MHz": 0.044}, "Th": {"Vzz_1e21_V_per_m2": -21.3, "asymmetry": 0.84, "isotope": "229Th", "quadrupole_coupling_size_MHz": 1604, "highest_NQR_line_MHz": 435}, "F1": {"Vzz_1e21_V_per_m2": -3.31, "asymmetry": 0.81}, "F2": {"Vzz_1e21_V_per_m2": 2.64, "asymmetry": 0.79}, "F3": {"Vzz_1e21_V_per_m2": 5.28, "asymmetry": 0.42}, "F4": {"Vzz_1e21_V_per_m2": 3.05, "asymmetry": 0.67}, "F5": {"Vzz_1e21_V_per_m2": 5.31, "asymmetry": 0.11}}}, "ground_state": {"method": "r²SCAN", "program": "dft", "energy_above_hull_meV_per_atom": 0, "magnetic_order": "none"}, "notes_on_the_results": {"notes": ["Where the asymmetry is near 1, Vzz's sign and axis say little.", "The remaining notes are on the crystal's structure and ground state.", "The ground state's band edges weren't searched for again with spin–orbit coupling, so its gap with that may be too wide."]}, "run_times": {"this_property": ["r²SCAN single point with electric field gradients (56 atoms, 48 k-points): 16 s on 16 vCPUs (AMD EPYC)."]}}